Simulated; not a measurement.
{"formula": "Mg2SnGeP4", "space_group": "I-4", "property": "core-level shift in X-ray photoemission", "of": {"line": "Mg 2p", "reference": "magnesium, in space group 194"}, "method": {"name": "r²SCAN without spin–orbit coupling, with a core electron taken out of one atom in a supercell of 64 atoms, and the valence electrons relaxed (ΔSCF). Our own script subtracts the reference crystal's result", "program": "VASP 6.6.1, with our DFT code and pydefect 0.10.1 for a charged supercell's images", "known_error": "In our tests on 31 lines of mostly covalent crystals with a gap and no oxygen or halogen, it missed the measured shifts by 0.3 eV on average, usually too high, and by about 0.9 in diamond, AlN and ZnS, while in ionic oxides most shifts were about 1 eV too high."}, "notes": ["The hole leaves the supercell charged. The screening part includes a correction of +0.22 eV for its periodic images, with the electrons' permittivity of 8.1 to 8.7 that our DFT code gives in r²SCAN.", "Counted from the valence band's top, as the known error's measurements of such crystals are too, a shift tells as much of that top as of the atom's charge. Counted from the Fermi level, as most spectra are, the line would lie higher by up to that top's real distance from the conduction band. The top is r²SCAN's, whose error differs between kinds of state, so a small shift between two crystals with unlike tops may be the functional's.", "The sites of Mg are numbered as the structure lists them, and a value without a site is the mean over its atoms.", "A positive shift is a higher binding energy than the reference's. The initial-state part is from the level's depth in the ground state, and the screening part is positive where the hole is screened less well than in the reference. Satellites, vibrations and surfaces are left out.", "The level's depth is from the crystal's own cell, and the screening part from two runs of the supercell with the same settings, with the hole and without. There the hole's atom is a species of its own, and the others may have softer PAW files.", "The reference was calculated at its measured structure.", "The remaining notes are on the crystal's structure and ground state.", "The gap in r²SCAN is typically 20 to 30% too narrow, by our tests."], "structure": {"cell": {"a": 5.827, "c": 11.085}, "sites": [["Mg", "2a", 0, 0, 0], ["Mg", "2c", 0, 0.5, 0.25], ["Sn", "2b", 0, 0, 0.5], ["Ge", "2d", 0, 0.5, 0.75], ["P", "8g", 0.2329, 0.2652, 0.6309]], "relaxed_in": "r²SCAN", "starting_structure": "a calculated one from the Open Quantum Materials Database"}, "values": {"binding_energy_from_the_valence_band_top_eV": 49.05, "binding_energy_shift_eV": -0.45, "initial_state_part_eV": -1.38, "screening_part_eV": 0.92, "binding_energy_from_the_valence_band_top_by_site_eV": {"Mg1": 48.94, "Mg2": 49.16}, "binding_energy_shift_by_site_eV": {"Mg1": -0.56, "Mg2": -0.34}, "initial_state_part_by_site_eV": {"Mg1": -1.48, "Mg2": -1.27}, "screening_part_by_site_eV": {"Mg1": 0.92, "Mg2": 0.93}, "counted_from": "the valence band's top", "reference_counted_from": "the Fermi level"}, "ground_state": {"method": "r²SCAN", "program": "our DFT code", "energy_above_hull_meV_per_atom": 7, "magnetic_order": "none"}, "run_times": {"this_property": ["Our DFT code, r²SCAN DFPT permittivity and Born charges with their ground state (8 atoms, 5×5×5 k-mesh, further k-points of its own for the field's response): 25 s on 16 vCPUs (AMD EPYC).", "pydefect, image-charge correction: 2 s on 4 vCPUs (AMD EPYC).", "Its runs, timed or not, include those on its reference."]}}